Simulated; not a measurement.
{"formula": "CaF2", "space_group": "Fm-3m", "property": "the elastic constants, and the bulk, shear and Young's moduli", "method": {"name": "small strains, starting from the crystal as relaxed in revTPSS", "program": "VASP 6.6.1", "run_in": "revTPSS", "as_run": ["VASP strained the relaxed crystal, in revTPSS."], "in_general": "The cell is strained slightly along each independent direction, its atoms are relaxed, and the elastic constants are read from the stresses, in the ground state's own method and magnetic order. The moduli are Hill's means for a dense polycrystal at 0 K. They say how a perfect crystal gives at first, and nothing of when it yields or breaks. Our DFT code, VASP or ABINIT gives the forces and stresses, and our own scripts fit the constants to them. Outside our DFT code they also relax the atoms, and they correct VASP's stress for its cutoff."}, "notes": ["VASP strained the relaxed crystal, in revTPSS."], "values": {"bulk_modulus_in_GPa": 81, "shear_modulus_in_GPa": 42, "Young's_modulus_in_GPa": 107}, "structure": {"cell": {"a": 5.467}, "sites": [["Ca", "4a", 0, 0, 0], ["F", "8c", 0.25, 0.25, 0.25]], "relaxed_in": "revTPSS", "starting_structure": "a measured one from the Crystallography Open Database"}, "notes_on_the_results": {"notes": ["Elastic constants in GPa (atoms relaxed under strains of about 1%): C₁₁ = 159, C₁₂ = 41.7, C₄₄ = 33.0.", "A polycrystal, by Hill's mean: bulk modulus 80.9 GPa, shear modulus 41.7 GPa, Young's modulus 107 GPa, Poisson's ratio 0.28."]}, "run_times": {"this_calculation": ["The learned potential PET-OMat, finite-difference Hessian to precondition DFT's relaxation, 2 runs (3 atoms): 10 s each on 4 vCPUs (Intel Xeon).", "VASP, revTPSS relaxation in a fixed cell for the elastic constants, 2 runs (3 atoms, 432 k-points, 2 steps): 75 to 76 s each on 4 vCPUs (AMD EPYC).", "Together these used 11 vCPU-minutes."]}}